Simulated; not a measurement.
{"material": "amorphous B₅₁Mg₂₆Si₁₃Ca₁₀ oxide", "nominal_atomic_percent": {"B": 21.38, "Ca": 4.19, "Mg": 10.9, "O": 58.07, "Si": 5.45}, "how_its_cells_were_made": "The learned potential PET-MAD-S 1.6 cooled 6 melts of about 101 atoms (starting temperature 2400 to 3200 K) at 67 to 89 K/ps, with its pressure corrected to DFT's, to 45% of their starting temperature, and then to 300 K in a few ps. VASP, in r²SCAN+rVV10 without spin, then relaxed each glass's atoms and volume at 0 K. Springs kept the hot anions from pairing. So fast a quench leaves more disorder than a real glass has, and the composition may really crystallise or unmix.", "cell": "Number 4 of 6. One cell's values scatter about the glass's.", "atoms_in_the_cell": {"B": 22, "Ca": 4, "Mg": 11, "O": 60, "Si": 6}, "structure": {"method": "A learned potential's quench, last relaxed in r²SCAN+rVV10 by our DFT code.", "cubic_cell_side_angstrom": 10.641, "positions_angstrom": {"B": [[1.67, 1.04, 7.38], [5.81, 7.52, 10.1], [5.0, 4.58, 9.59], [3.41, 7.9, 10.41], [7.2, 4.7, 4.27], [4.32, 7.01, 5.52], [1.16, 0.15, 2.17], [3.68, 0.45, 1.93], [0.89, 3.52, 9.9], [4.27, 5.42, 7.43], [7.73, 8.06, 0.76], [7.45, 0.56, 9.37], [1.92, 6.56, 2.7], [5.36, 1.39, 4.59], [8.46, 8.81, 4.12], [9.22, 6.35, 1.93], [6.9, 2.66, 3.0], [6.66, 7.21, 3.8], [5.99, 9.39, 8.38], [1.41, 7.26, 9.01], [5.74, 2.07, 8.35], [10.16, 8.44, 8.0]], "Ca": [[3.45, 8.74, 3.42], [3.02, 4.02, 4.06], [8.01, 3.62, 0.27], [9.13, 0.23, 1.45]], "Mg": [[2.36, 0.2, 10.29], [6.42, 9.7, 2.43], [10.05, 0.65, 8.58], [10.08, 10.38, 5.68], [0.11, 4.14, 2.0], [4.91, 2.83, 1.0], [2.85, 5.09, 0.75], [7.9, 2.25, 5.87], [6.83, 4.42, 7.34], [4.81, 6.08, 2.55], [2.45, 1.15, 5.05]], "O": [[6.29, 2.5, 7.19], [6.98, 7.13, 0.07], [6.57, 2.02, 4.2], [5.67, 0.17, 5.19], [3.61, 1.3, 0.9], [9.79, 2.48, 2.39], [5.05, 9.89, 7.51], [5.75, 8.17, 8.91], [5.89, 4.19, 10.47], [5.88, 7.81, 2.87], [5.34, 5.23, 8.35], [1.36, 6.31, 8.02], [2.36, 7.04, 9.98], [10.18, 3.27, 9.67], [1.26, 7.62, 3.37], [0.55, 8.34, 8.97], [1.3, 3.92, 0.46], [3.66, 4.35, 9.69], [2.47, 0.09, 2.63], [2.65, 1.99, 7.03], [0.22, 0.25, 3.2], [3.01, 6.9, 1.97], [4.18, 1.99, 4.45], [3.34, 9.2, 10.48], [0.42, 6.39, 5.51], [0.79, 0.11, 0.9], [8.65, 0.77, 9.95], [1.22, 2.52, 4.1], [9.32, 5.26, 1.19], [4.43, 2.27, 8.71], [9.62, 6.28, 3.29], [6.46, 5.84, 3.94], [4.62, 7.16, 0.04], [4.96, 8.25, 5.35], [7.14, 10.05, 8.67], [6.7, 2.14, 1.78], [3.86, 6.33, 4.47], [9.75, 9.63, 7.53], [7.42, 9.36, 0.81], [6.49, 1.55, 9.41], [4.72, 10.44, 2.47], [4.14, 4.31, 2.09], [4.28, 6.62, 6.84], [8.1, 9.88, 3.44], [7.67, 7.77, 4.53], [1.65, 3.33, 8.79], [7.51, 4.33, 5.52], [1.39, 0.7, 8.67], [10.25, 4.56, 7.19], [9.22, 2.13, 7.47], [9.64, 7.24, 7.51], [1.02, 0.55, 6.32], [8.8, 7.61, 1.54], [3.5, 4.37, 7.07], [7.43, 3.93, 3.14], [1.49, 5.29, 2.79], [3.19, 10.0, 5.41], [8.13, 4.29, 8.68], [9.81, 8.64, 4.59], [9.38, 1.44, 4.87]], "Si": [[9.45, 3.54, 8.2], [10.56, 7.2, 4.22], [3.14, 3.16, 8.18], [10.45, 1.82, 3.72], [4.66, 9.77, 5.94], [0.06, 6.08, 7.07]]}}, "density": {"method": "The volume that VASP's r²SCAN+rVV10 gave after the learned potential's quench.", "known_error": "It was 4% from the measured density (root mean square) in 45 oxide glasses and dense films.", "g_per_cm3": 2.47}, "thermal_conductivity": {"method": "Calculated by the harmonic theory of Allen and Feldman, in r²SCAN+rVV10 without spin, by our plane-wave PAW DFT code. That relaxed the cell's atoms again at its volume, to 0.003 eV/Å, and found its force constants by perturbation theory, at 500 eV and Γ. They were interpolated to 4×4×4 wavevectors, with the long-ranged forces of the Born charges. A mode's diffusivity sums its couplings to the others by the heat flux, and we gave that sum's delta function a Gaussian's standard deviation of 1.5 meV, which is four spacings of the lower half of the modes. The modes have Bose–Einstein statistics, and the structure is frozen at every temperature. Anharmonicity, the long free paths of sound waves, any electrons' heat and a film's interfaces are left out.", "known_error": "It usually reads low, and it failed its check on films. For about 55 bulk oxide glasses at room temperature, it gave a median 0.8 of the measured value, and 0.65 to 1.1 for eight in ten. About a quarter of those were measured as diffusivities, which we multiplied by our own heat capacities. For 19 oxide and nitride films the median was 0.8 too, but that range was 0.5 to 1.6, and it predicted the changes between one laboratory's films no better than assuming none. In–Zn and In–Ga–Zn oxides read 0.45 to 0.75, and no oxide of Hf or Zr could be checked. Other temperatures are nearly unchecked, and the cold values can be much lower still, as Si₃N₄'s was at 100 K.", "cautions": ["Some of these results are doubtful; see the notes after them."], "at_300_k_w_per_m_k": 0.801, "along_x_y_and_z_at_300_k_w_per_m_k": [0.887, 0.746, 0.769], "by_temperature_w_per_m_k": {"100 K": 0.428, "150 K": 0.577, "200 K": 0.678, "250 K": 0.748, "300 K": 0.801, "400 K": 0.874, "500 K": 0.922, "600 K": 0.955}, "notes_on_the_results": {"cautions": ["In this cell, some interpolated modes away from Γ are imaginary, and are left out."]}}, "dielectric_response": {"method": "Perturbation theory in r²SCAN+rVV10 by our DFT code, on a shifted 2×2×2 mesh, with the ions' part from the harmonic modes at Γ. One soft mode can dominate that part in a cell.", "known_error": "These weren't themselves checked against measurements. In 356 oxide cells both constants were a median 2% above those of a method in VASP, whose static constant erred by about 25% against measured oxides. That one was 1.6 to 1.8 times too high for five of nine films with much La or Zr, and only 0.4 to 0.6 of the four highest measured constants, those of Nb₂O₅, SrTa₂O₆, LaLuO₃ and a bismuth borate.", "electronic_dielectric_constant": 2.48, "static_dielectric_constant": 6.71, "mean_born_charges_e": {"B": 2.15, "Ca": 2.38, "Mg": 2.02, "O": -1.64, "Si": 3.19}}, "run_times": ["r²SCAN+rVV10 relaxation, perturbation theory with a field and Allen–Feldman sums in our DFT code (103 atoms): 445 s on 16 vCPUs (AMD EPYC)."]}